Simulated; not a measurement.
{"formula": "Mn4CoAl5", "space_group": "P4/mmm", "property": "surface energy and work function", "of": {"face": "(0 0 1)", "terminations": ["Al, with Mn at 1.77 Å, Al at 3.53 Å and Co at 4.95 Å beneath it as cut", "Mn, with Al at 1.78 Å, Mn at 3.57 Å, Al at 5.36 Å, Mn at 7.12 Å, Al at 8.89 Å and Co at 10.31 Å beneath it as cut"]}, "method": {"name": "r²SCAN on a slab", "program": "our DFT code", "known_error": "In our r²SCAN tests on four faces of Fe and Ni, work functions were 0.25 to 1.0 eV too low, and Fe's mean surface energy matched measurement; other magnets' are untested."}, "notes": ["The slab was started in the crystal's magnetic order, and no other was tried at the face.", "The surface stress is rough: in our test on one face of a metal, it went from 0.8 to 1.9 N/m with the mesh and the thickness.", "The moments are sizes, for each element's outermost atoms, however deep those lie. Each is within a sphere whose radius is about 0.4 of its atom's shortest bond, so a change in that bond at the face changes the value by that alone.", "The cut breaks 51.1 Mn–Al (2.67 Å) bonds per nm², for the two new faces together.", "The slab's two sides differ, so its energy and stress are their means, and any pair of numbers is in the order of the terminations.", "The slab is bare and stoichiometric. A learned potential (PET-OMat) chose its cut and starting positions, from which r²SCAN relaxed it, with its middle held. A reconstruction may have been missed, and no other thickness was tried.", "The remaining notes are on the crystal's structure and ground state.", "r²SCAN puts the magnetic metals Cr, Fe and Co too low in energy beside many of their compounds, so one that has been made can seem unstable, most of all where that element is among its competing phases.", "r²SCAN can give a metal moments that are too large, or that the real one lacks, and can choose the wrong order.", "r²SCAN's large moments on Mn made several metals' volumes over 5% too large in our tests."], "values": {"mean_surface_energy_J_per_m2": 1.94, "work_function_eV": [4.22, 3.81], "mean_tensile_surface_stress_averaged_over_directions_N_per_m": 0.4, "outer_atoms_move_out_from_slab_middle_A": [{"Al": -0.1}, {"Mn": -0.04}], "moment_within_spheres_of_topmost_atoms_μB": [{"Mn": 2.95, "Co": 0.42}, {"Mn": 3.83, "Co": 0.47}], "their_moment_within_spheres_in_the_crystal_μB": [{"Mn": 3.08, "Co": 0.48}, {"Mn": 3.2, "Co": 0.48}]}, "structure": {"cell": {"a": 2.798, "c": 17.055}, "sites": [["Mn", "2g", 0, 0, 0.1869], ["Mn", "2g", 0, 0, 0.3954], ["Co", "1a", 0, 0, 0], ["Al", "1d", 0.5, 0.5, 0.5], ["Al", "2h", 0.5, 0.5, 0.0834], ["Al", "2h", 0.5, 0.5, 0.2905]], "relaxed_in": "r²SCAN", "starting_structure": "a calculated one from the Alexandria database", "slab": {"atoms": 20, "thickness_A": 34.1, "surface_cell": {"a": 2.8, "b": 2.8, "gamma": 90.0}}}, "ground_state": {"method": "r²SCAN", "program": "our DFT code", "energy_above_hull_meV_per_atom": 9, "magnetic_order": "antiferromagnetic"}, "repeats": [{"of": "a slab", "report": ["VASP repeated this slab, with its atoms where our DFT code left them. Its figures, with our DFT code's in brackets, are: surface energy 1.94 J/m² (1.94 J/m²); surface stress 0.4 N/m (0.4 N/m); work function 4.23 and 3.82 eV (4.22 and 3.81 eV).", "Its runs were for 2 slabs together."]}], "notes_on_the_results": {"notes": ["Another cut of this face gives 1.99 J/m², as the mean of its two sides."]}, "run_times": {"this_property": ["The learned potential PET-OMat, first guess at the structure, which DFT may not use (20 atoms): 8 s on 4 vCPUs (AMD EPYC).", "The learned potential PET-OMat, screening and relaxations of candidate slabs, 4 runs: from 32 s (at most 96 atoms, 1 face) to 84 s (at most 152 atoms, 6 faces) on 16 vCPUs (Intel Xeon), summing to 3.9 min.", "Our DFT code, r²SCAN relaxation in a fixed cell, 4 runs (spin-polarised, cell with vacuum): from 34 s (20 atoms, 169 k-points, 4 steps) to 5.8 min (80 atoms, 26 k-points, 5 steps) on 16 vCPUs (AMD EPYC), summing to 10 min.", "Our DFT code, r²SCAN single point, 7 runs (spin-polarised): from 50 s (20 atoms, 400 k-points, cell with vacuum) to 4.5 min (100 atoms, 40 k-points, cell with vacuum) on 16 vCPUs (AMD EPYC), summing to 13 min.", "Together these used 7.3 vCPU-hours.", "These runs were for 4 cuts of its faces together."]}}